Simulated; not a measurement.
{"formula": "Ba2InGa2As4", "space_group": "C2/m", "property": "electric field gradients and quadrupole couplings", "method": {"name": "r²SCAN+rVV10", "program": "dft", "known_error": "In our tests on 74 crystals, 83 quadrupole couplings of various elements lay typically 10% from the measured ones, and within 25% four times in five, though small ones can be far off."}, "notes": ["The gradients are for atoms at rest. Vzz is the tensor's principal value of largest size. A coupling is the size of eQVzz/h, for the isotope's tabulated quadrupole moment Q (Stone, IAEA, INDC(NDS)-0833, 2021). A site's number counts its element's sites in the structure's order.", "Spin–orbit coupling is left out, which can move the gradients at and beside In. In our tests it moved some heavy elements' by next to nothing, and Bi's in Bi₂Se₃ by over half."], "caution": "Some of these results are doubtful; see the notes after them.", "values": {"sites": {"Ba": {"Vzz_1e21_V_per_m2": 2.29, "asymmetry": 0.87, "isotope": "137Ba", "quadrupole_coupling_size_MHz": 13.1, "highest_NQR_line_MHz": 7.32}, "In": {"Vzz_1e21_V_per_m2": 14.9, "asymmetry": 0.02, "isotope": "115In", "quadrupole_coupling_size_MHz": 279, "highest_NQR_line_MHz": 46.5}, "Ga": {"Vzz_1e21_V_per_m2": -4.78, "asymmetry": 0.95, "isotope": "69Ga", "quadrupole_coupling_size_MHz": 19.8, "highest_NQR_line_MHz": 11.3}, "As1": {"Vzz_1e21_V_per_m2": -6.93, "asymmetry": 0.73, "Vzz_axis": "at 58° to its shortest bond (to Ga)", "isotope": "75As", "quadrupole_coupling_size_MHz": 52.1, "highest_NQR_line_MHz": 28.3}, "As2": {"Vzz_1e21_V_per_m2": -5.36, "asymmetry": 0.81, "Vzz_axis": "at 78° to its shortest bond (to Ga)", "isotope": "75As", "quadrupole_coupling_size_MHz": 40.3, "highest_NQR_line_MHz": 22.2}}}, "structure": {"cell": {"a": 16.157, "b": 4.171, "c": 7.521, "beta": 111.2}, "sites": [["Ba", "4i", 0.1278, 0, 0.5448], ["In", "2a", 0, 0, 0], ["Ga", "4i", 0.3294, 0, 0.018], ["As", "4i", 0.2097, 0, 0.1835], ["As", "4i", 0.482, 0, 0.2432]], "relaxed_in": "r²SCAN+rVV10", "starting_structure": "a calculated one from the Alexandria database"}, "ground_state": {"method": "r²SCAN+rVV10", "program": "dft", "energy_above_hull_meV_per_atom": 107, "magnetic_order": "none"}, "notes_on_the_results": {"notes": ["By Löwdin's projections, As1's p orbital along the axis of Vzz holds 1.33 electrons, and the two across it 1.21 each on average; As2's p orbital along the axis of Vzz holds 1.32 electrons, and the two across it 1.23 each on average. These counts move charge from anions to cations, so they compare only between sites with like neighbours, and to about 0.03 electron. In our tests an imbalance of under 0.2 electron followed the gradient poorly.", "At Ba, In and Ga, a coarser mesh of k-points may change the gradient by up to a quarter, or by 0.04 × 10²¹ V/m² where it is small.", "Where the asymmetry is near 1, Vzz's sign and axis say little."]}, "run_times": {"this_property": ["r²SCAN+rVV10 single point with electric field gradients, 2 runs (9 atoms): 28 s (1,760 k-points) and 50 s (972 k-points) on 16 vCPUs.", "r²SCAN+rVV10 single point (9 atoms, 432 k-points): 25 s on 16 vCPUs (Intel Xeon).", "Together these used 27 vCPU-minutes."]}}